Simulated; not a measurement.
{"formula": "Sc2Zn", "space_group": "Cmcm", "property": "electric field gradients and quadrupole couplings", "method": {"name": "r²SCAN", "program": "dft", "known_error": "In our tests on 74 crystals, 83 quadrupole couplings of various elements lay typically 10% from the measured ones, and within 25% four times in five, though small ones can be far off."}, "notes": ["The gradients are for atoms at rest. Vzz is the tensor's principal value of largest size. A coupling is the size of eQVzz/h, for the isotope's tabulated quadrupole moment Q (Stone, IAEA, INDC(NDS)-0833, 2021). A site's number counts its element's sites in the structure's order."], "caution": "Some of these results are doubtful; see the notes after them.", "structure": {"cell": {"a": 3.386, "b": 15.118, "c": 4.799}, "sites": [["Sc", "4c", 0, 0.0813, 0.25], ["Sc", "4c", 0, 0.776, 0.25], ["Zn", "4c", 0, 0.4258, 0.25]], "relaxed_in": "r²SCAN", "starting_structure": "a calculated one, made by putting other elements into a structure from the Materials Project or the Crystallography Open Database and relaxing it with the learned potential PET-OMat"}, "values": {"sites": {"Sc1": {"Vzz_1e21_V_per_m2": -0.89, "asymmetry": 0.33, "Vzz_axis": "along b", "isotope": "45Sc", "quadrupole_coupling_size_MHz": 4.74, "highest_NQR_line_MHz": 1.0}, "Sc2": {"Vzz_1e21_V_per_m2": 3.69, "asymmetry": 0.08, "Vzz_axis": "along c", "isotope": "45Sc", "quadrupole_coupling_size_MHz": 19.6, "highest_NQR_line_MHz": 4.2}, "Zn": {"Vzz_1e21_V_per_m2": -1.17, "asymmetry": 0.17, "isotope": "67Zn", "quadrupole_coupling_size_MHz": 3.45, "highest_NQR_line_MHz": 1.03}}}, "ground_state": {"method": "r²SCAN", "program": "dft", "energy_above_hull_meV_per_atom": 44, "magnetic_order": "none"}, "notes_on_the_results": {"notes": ["At Zn, a coarser mesh of k-points may change the gradient by up to a quarter, or by 0.04 × 10²¹ V/m² where it is small.", "The remaining notes are on the crystal's structure and ground state.", "The crystal lies 44 meV per atom above another structure of this formula, one from OQMD in space group Pnma."]}, "run_times": {"this_property": ["r²SCAN single point with electric field gradients, 2 runs (6 atoms): 11 s (1,620 k-points) and 18 s (3,240 k-points) on 16 vCPUs (AMD EPYC)."]}}